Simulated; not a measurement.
{"formula": "NaPaBr6", "space_group": "C2/m", "property": "band gap", "method": {"name": "HSE06, without phonons or spin–orbit coupling, but for the values that name the coupling", "program": "dft", "known_error": "In our three tests on gaps that end in an empty f level, HSE06 without spin–orbit coupling lay 0 to 1.1 eV above the measured optical gap."}, "notes": ["HSE06's band edges were sought on its k-mesh, at points where the ground state's bands lie at or near their edges, and where its own levels pointed to a narrower gap. So a place that symmetry doesn't fix is usually taken from those bands, and is only rough.", "The change that spin–orbit coupling makes to the gap is from HSE06 made self-consistent with it.", "Coordinates of k are in the reciprocal axes of the conventional cell.", "The remaining notes are on the crystal's structure and ground state.", "Few compounds of Pa have been made, so a missing competing phase is likelier than usual."], "values": {"band_gap_eV": 3.43, "gap_type": "indirect, but nearly direct", "valence_top_at": "near k = (0.37, 1, −0.39)", "conduction_bottom_at": "zone-boundary point k = (0, 1, 0.5)", "least_direct_gap_eV": 3.45, "least_direct_gap_at": "near k = (0.37, 1, −0.39)", "band_gap_with_spin_orbit_eV": 3.21, "least_direct_gap_with_spin_orbit_eV": 3.23}, "structure": {"cell": {"a": 7.053, "b": 11.616, "c": 6.919, "beta": 107.86}, "sites": [["Na", "2a", 0, 0, 0], ["Pa", "2d", 0, 0.5, 0.5], ["Br", "4i", 0.2513, 0, 0.7282], ["Br", "8j", 0.2243, 0.3347, 0.7426]], "relaxed_in": "r²SCAN+rVV10", "starting_structure": "a calculated one from the Alexandria database"}, "ground_state": {"method": "r²SCAN+rVV10", "program": "dft", "energy_above_hull_meV_per_atom": 0, "band_gap_eV": 2.25, "band_gap_with_spin_orbit_eV": 2.08, "magnetic_order": "none"}, "run_times": {"this_property": ["HSE06 single point with band energies, 2 runs (8 atoms): 32 s (18 k-points, bands at 2 k-points) and 52 s (36 k-points, bands at 6 k-points) on 16 vCPUs (AMD EPYC).", "HSE06+SOC single point with band energies (8 atoms, 18 k-points, bands at 2 k-points): 2.4 min on 16 vCPUs (AMD EPYC).", "Together these used 60 vCPU-minutes."]}}